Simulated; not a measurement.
{"material": "amorphous Y₀.₆Mg₀.₄O₀.₇₉N₀.₃₄ on 4H-SiC", "family": "amorphous insulators on GaN and silicon carbide", "design": {"channel": "4H-SiC", "host": "Y", "guest": "Mg", "share": 0.4, "nitrogen": 0.3}, "what": "one periodic stack of amorphous Y₀.₆Mg₀.₄O₀.₇₉N₀.₃₄ and 4H-SiC(0001), with two interfaces", "formula": "Mg20Y30C120H24N20O47Si120", "method": "Quenched from the melt with the learned potential PET-MAD, and partly relaxed in r²SCAN with the channel's inner planes held. The barriers use this stack's line-up, HSE06 edges for the channel, and dielectric-dependent PBE0 edges for the vibrating glass. The channel is two mirrored halves, whose backs are capped with hydrogen and face each other across a gap.", "check_against_measurements": {"summary": "Barriers for holes were compared with 18 photoemission values from three groups, mostly of simple oxides on GaN. A change of insulator within one group's values was 0.63 eV off, against 1.03 eV for predicting no change, but among the metal oxides alone it was hardly better than predicting no change. Barriers for electrons failed the same check (1.6 eV off, no better than no change), and oxynitrides, the interface's own dipole and the other properties are unchecked.", "properties": {"barrier for holes": {"bar": "missed, with an error in a change of 0.63 eV, where 0.5 was allowed and predicting no change gives 1.03", "least_change_taken_as_resolved": "0.65 eV"}}, "failed": {"barrier for electrons": "an error in a change of 1.63 eV, against a bar of 0.50 and 1.60 for predicting no change"}}, "known_limit": "Against 12 measured cases on GaN and SiC, ten of this method's conduction edges were within about 0.8 eV, as often high as low. MgO's was about 3 eV too low, and that of an oxide of Al and Ti 1.5 eV too high. So a change in the barrier for electrons between insulators was no better than predicting none.", "caveats": ["By our own rule, a cell is partly crystallised if its cations' strongest Bragg peak is over half a perfect crystal's. Glassy ones have 0.15 to 0.4 of it, and some lie between.", "The hybrid's gaps of these glasses can miss those of real films by about 2 eV either way. Silica's is 9.9 eV against a measured 8.9 (Afanas'ev and Stesmans, 2000), and MgO's barriers on GaN are 2.3 eV for holes and 0.1 for electrons, against a measured 1.2 and 2.8 (Supardan and colleagues, 2019)."], "quench_ps": 13.8, "partly_crystallised": false, "strongest_bragg_peak_of_the_cations": 0.439, "barriers_ev": {"electrons": 0.42, "holes": 0.026}, "r2scan_gap_at_one_k_point_ev": 0.478, "largest_force_left_ev_angstrom": 0.084, "structure_from_learned_potential": {"lattice_angstrom": [[9.228, 5.328, 0.0], [-9.228, 5.328, 0.0], [0.0, 0.0, 46.888]], "sites_fractional": [["Si", 0.0053, 0.5057, 0.5843], ["Si", 0.166, 0.8337, 0.5823], ["Si", 0.0092, 0.0057, 0.586], ["Si", 0.1669, 0.3435, 0.5881], ["Si", 0.3399, 0.6713, 0.5852], ["Si", 0.3356, 0.1734, 0.577], ["Si", 0.4994, 0.5017, 0.5868], ["Si", 0.6721, 0.8397, 0.5849], ["Si", 0.5038, 0.0031, 0.5849], ["Si", 0.6757, 0.3402, 0.5861], ["Si", 0.8381, 0.6748, 0.5869], ["Si", 0.8355, 0.1702, 0.5853], ["C", 0.1726, 0.6704, 0.5706], ["C", 0.3362, 0.0039, 0.5712], ["C", 0.17, 0.1757, 0.5711], ["C", 0.335, 0.5031, 0.5716], ["C", 0.5044, 0.8385, 0.5712], ["C", 0.5056, 0.3379, 0.5714], ["C", 0.6677, 0.6694, 0.5721], ["C", 0.8392, 0.0044, 0.5715], ["C", 0.6683, 0.1692, 0.5715], ["C", 0.8385, 0.5071, 0.5713], ["C", 0.0024, 0.8374, 0.5704], ["C", 0.0006, 0.3366, 0.5713], ["Si", 0.1671, 0.6668, 0.5306], ["Si", 0.3335, 0.9998, 0.53], ["Si", 0.1662, 0.1687, 0.5305], ["Si", 0.3334, 0.5005, 0.5316], ["Si", 0.5012, 0.834, 0.531], ["Si", 0.5017, 0.3351, 0.5305], ["Si", 0.6668, 0.6673, 0.5317], ["Si", 0.8342, 0.0003, 0.5314], ["Si", 0.6675, 0.1671, 0.5313], ["Si", 0.8342, 0.5013, 0.5314], ["Si", 0.9995, 0.8332, 0.5308], ["Si", 0.0001, 0.3338, 0.5313], ["C", 0.1667, 0.5, 0.5174], ["C", 0.3333, 0.8333, 0.5174], ["C", 0.1667, 1.0, 0.5174], ["C", 0.3333, 0.3333, 0.5174], ["C", 0.5, 0.6667, 0.5174], ["C", 0.5, 0.1667, 0.5174], ["C", 0.6667, 0.5, 0.5174], ["C", 0.8333, 0.8333, 0.5174], ["C", 0.6667, 1.0, 0.5174], ["C", 0.8333, 0.3333, 0.5174], ["C", 0.0, 0.6667, 0.5174], ["C", 0.0, 0.1667, 0.5174], ["Si", 0.1667, 0.5, 0.4771], ["Si", 0.3333, 0.8333, 0.4771], ["Si", 0.1667, 1.0, 0.4771], ["Si", 0.3333, 0.3333, 0.4771], ["Si", 0.5, 0.6667, 0.4771], ["Si", 0.5, 0.1667, 0.4771], ["Si", 0.6667, 0.5, 0.4771], ["Si", 0.8333, 0.8333, 0.4771], ["Si", 0.6667, 1.0, 0.4771], ["Si", 0.8333, 0.3333, 0.4771], ["Si", 0.0, 0.6667, 0.4771], ["Si", 0.0, 0.1667, 0.4771], ["C", 0.1667, 0.6667, 0.4636], ["C", 0.3333, 0.0, 0.4636], ["C", 0.1667, 0.1667, 0.4636], ["C", 0.3333, 0.5, 0.4636], ["C", 0.5, 0.8333, 0.4636], ["C", 0.5, 0.3333, 0.4636], ["C", 0.6667, 0.6667, 0.4636], ["C", 0.8333, 0.0, 0.4636], ["C", 0.6667, 0.1667, 0.4636], ["C", 0.8333, 0.5, 0.4636], ["C", 0.0, 0.8333, 0.4636], ["C", 0.0, 0.3333, 0.4636], ["Si", 0.1667, 0.6667, 0.4233], ["Si", 0.3333, 0.0, 0.4233], ["Si", 0.1667, 0.1667, 0.4233], ["Si", 0.3333, 0.5, 0.4233], ["Si", 0.5, 0.8333, 0.4233], ["Si", 0.5, 0.3333, 0.4233], ["Si", 0.6667, 0.6667, 0.4233], ["Si", 0.8333, 0.0, 0.4233], ["Si", 0.6667, 0.1667, 0.4233], ["Si", 0.8333, 0.5, 0.4233], ["Si", 0.0, 0.8333, 0.4233], ["Si", 0.0, 0.3333, 0.4233], ["C", 1.0, 0.5, 0.4101], ["C", 0.1667, 0.8333, 0.4101], ["C", 0.0, 0.0, 0.4101], ["C", 0.1667, 0.3333, 0.4101], ["C", 0.3333, 0.6667, 0.4101], ["C", 0.3333, 0.1667, 0.4101], ["C", 0.5, 0.5, 0.4101], ["C", 0.6667, 0.8333, 0.4101], ["C", 0.5, 1.0, 0.4101], ["C", 0.6667, 0.3333, 0.4101], ["C", 0.8333, 0.6667, 0.4101], ["C", 0.8333, 0.1667, 0.4101], ["Si", 1.0, 0.5, 0.3697], ["Si", 0.1667, 0.8333, 0.3697], ["Si", 0.0, 0.0, 0.3697], ["Si", 0.1667, 0.3333, 0.3697], ["Si", 0.3333, 0.6667, 0.3697], ["Si", 0.3333, 0.1667, 0.3697], ["Si", 0.5, 0.5, 0.3697], ["Si", 0.6667, 0.8333, 0.3697], ["Si", 0.5, 1.0, 0.3697], ["Si", 0.6667, 0.3333, 0.3697], ["Si", 0.8333, 0.6667, 0.3697], ["Si", 0.8333, 0.1667, 0.3697], ["C", 0.1667, 0.6667, 0.3562], ["C", 0.3333, 0.0, 0.3562], ["C", 0.1667, 0.1667, 0.3562], ["C", 0.3333, 0.5, 0.3562], ["C", 0.5, 0.8333, 0.3562], ["C", 0.5, 0.3333, 0.3562], ["C", 0.6667, 0.6667, 0.3562], ["C", 0.8333, 0.0, 0.3562], ["C", 0.6667, 0.1667, 0.3562], ["C", 0.8333, 0.5, 0.3562], ["C", 0.0, 0.8333, 0.3562], ["C", 0.0, 0.3333, 0.3562], ["H", 0.1667, 0.6667, 0.3334], ["H", 0.3333, 0.0, 0.3334], ["H", 0.1667, 0.1667, 0.3334], ["H", 0.3333, 0.5, 0.3334], ["H", 0.5, 0.8333, 0.3334], ["H", 0.5, 0.3333, 0.3334], ["H", 0.6667, 0.6667, 0.3334], ["H", 0.8333, 0.0, 0.3334], ["H", 0.6667, 0.1667, 0.3334], ["H", 0.8333, 0.5, 0.3334], ["H", 0.0, 0.8333, 0.3334], ["H", 0.0, 0.3333, 0.3334], ["Si", 0.9955, 0.4999, 0.998], ["Si", 0.1659, 0.84, 0.9967], ["Si", 0.0027, 0.0024, 0.9997], ["Si", 0.1666, 0.3369, 0.9981], ["Si", 0.3345, 0.6674, 0.996], ["Si", 0.3359, 0.173, 0.002], ["Si", 0.4994, 0.5044, 0.9991], ["Si", 0.6697, 0.8331, 0.0065], ["Si", 0.5011, 0.0083, 0.9994], ["Si", 0.6664, 0.3394, 0.0], ["Si", 0.8356, 0.6702, 0.9987], ["Si", 0.8282, 0.1693, 0.9998], ["C", 0.1668, 0.6696, 0.0108], ["C", 0.3339, 0.0026, 0.0132], ["C", 0.167, 0.1707, 0.0131], ["C", 0.3309, 0.5028, 0.0128], ["C", 0.5011, 0.8374, 0.0119], ["C", 0.5008, 0.3381, 0.0142], ["C", 0.6682, 0.6672, 0.0147], ["C", 0.8356, 0.0047, 0.0135], ["C", 0.6651, 0.1703, 0.0138], ["C", 0.8341, 0.5031, 0.0136], ["C", 0.0013, 0.8372, 0.0133], ["C", 0.9983, 0.3339, 0.0124], ["Si", 0.1663, 0.6667, 0.052], ["Si", 0.3332, 0.0004, 0.0535], ["Si", 0.1673, 0.1676, 0.0536], ["Si", 0.3321, 0.5004, 0.0529], ["Si", 0.4992, 0.8334, 0.0536], ["Si", 0.4999, 0.334, 0.0539], ["Si", 0.6671, 0.6661, 0.0544], ["Si", 0.8343, 0.0011, 0.0542], ["Si", 0.6664, 0.1677, 0.0537], ["Si", 0.8341, 0.5008, 0.0533], ["Si", 0.0007, 0.8336, 0.0531], ["Si", 0.0, 0.3342, 0.053], ["C", 0.1667, 0.5, 0.067], ["C", 0.3333, 0.8333, 0.067], ["C", 0.1667, 1.0, 0.067], ["C", 0.3333, 0.3333, 0.067], ["C", 0.5, 0.6667, 0.067], ["C", 0.5, 0.1667, 0.067], ["C", 0.6667, 0.5, 0.067], ["C", 0.8333, 0.8333, 0.067], ["C", 0.6667, 1.0, 0.067], ["C", 0.8333, 0.3333, 0.067], ["C", 0.0, 0.6667, 0.067], ["C", 0.0, 0.1667, 0.067], ["Si", 0.1667, 0.5, 0.1074], ["Si", 0.3333, 0.8333, 0.1074], ["Si", 0.1667, 1.0, 0.1074], ["Si", 0.3333, 0.3333, 0.1074], ["Si", 0.5, 0.6667, 0.1074], ["Si", 0.5, 0.1667, 0.1074], ["Si", 0.6667, 0.5, 0.1074], ["Si", 0.8333, 0.8333, 0.1074], ["Si", 0.6667, 1.0, 0.1074], ["Si", 0.8333, 0.3333, 0.1074], ["Si", 0.0, 0.6667, 0.1074], ["Si", 0.0, 0.1667, 0.1074], ["C", 0.1667, 0.6667, 0.1208], ["C", 0.3333, 0.0, 0.1208], ["C", 0.1667, 0.1667, 0.1208], ["C", 0.3333, 0.5, 0.1208], ["C", 0.5, 0.8333, 0.1208], ["C", 0.5, 0.3333, 0.1208], ["C", 0.6667, 0.6667, 0.1208], ["C", 0.8333, 0.0, 0.1208], ["C", 0.6667, 0.1667, 0.1208], ["C", 0.8333, 0.5, 0.1208], ["C", 0.0, 0.8333, 0.1208], ["C", 0.0, 0.3333, 0.1208], ["Si", 0.1667, 0.6667, 0.1611], ["Si", 0.3333, 0.0, 0.1611], ["Si", 0.1667, 0.1667, 0.1611], ["Si", 0.3333, 0.5, 0.1611], ["Si", 0.5, 0.8333, 0.1611], ["Si", 0.5, 0.3333, 0.1611], ["Si", 0.6667, 0.6667, 0.1611], ["Si", 0.8333, 0.0, 0.1611], ["Si", 0.6667, 0.1667, 0.1611], ["Si", 0.8333, 0.5, 0.1611], ["Si", 0.0, 0.8333, 0.1611], ["Si", 0.0, 0.3333, 0.1611], ["C", 1.0, 0.5, 0.1744], ["C", 0.1667, 0.8333, 0.1744], ["C", 0.0, 0.0, 0.1744], ["C", 0.1667, 0.3333, 0.1744], ["C", 0.3333, 0.6667, 0.1744], ["C", 0.3333, 0.1667, 0.1744], ["C", 0.5, 0.5, 0.1744], ["C", 0.6667, 0.8333, 0.1744], ["C", 0.5, 1.0, 0.1744], ["C", 0.6667, 0.3333, 0.1744], ["C", 0.8333, 0.6667, 0.1744], ["C", 0.8333, 0.1667, 0.1744], ["Si", 1.0, 0.5, 0.2148], ["Si", 0.1667, 0.8333, 0.2148], ["Si", 0.0, 0.0, 0.2148], ["Si", 0.1667, 0.3333, 0.2148], ["Si", 0.3333, 0.6667, 0.2148], ["Si", 0.3333, 0.1667, 0.2148], ["Si", 0.5, 0.5, 0.2148], ["Si", 0.6667, 0.8333, 0.2148], ["Si", 0.5, 1.0, 0.2148], ["Si", 0.6667, 0.3333, 0.2148], ["Si", 0.8333, 0.6667, 0.2148], ["Si", 0.8333, 0.1667, 0.2148], ["C", 0.1667, 0.6667, 0.2282], ["C", 0.3333, 0.0, 0.2282], ["C", 0.1667, 0.1667, 0.2282], ["C", 0.3333, 0.5, 0.2282], ["C", 0.5, 0.8333, 0.2282], ["C", 0.5, 0.3333, 0.2282], ["C", 0.6667, 0.6667, 0.2282], ["C", 0.8333, 0.0, 0.2282], ["C", 0.6667, 0.1667, 0.2282], ["C", 0.8333, 0.5, 0.2282], ["C", 0.0, 0.8333, 0.2282], ["C", 0.0, 0.3333, 0.2282], ["H", 0.1667, 0.6667, 0.2511], ["H", 0.3333, 0.0, 0.2511], ["H", 0.1667, 0.1667, 0.2511], ["H", 0.3333, 0.5, 0.2511], ["H", 0.5, 0.8333, 0.2511], ["H", 0.5, 0.3333, 0.2511], ["H", 0.6667, 0.6667, 0.2511], ["H", 0.8333, 0.0, 0.2511], ["H", 0.6667, 0.1667, 0.2511], ["H", 0.8333, 0.5, 0.2511], ["H", 0.0, 0.8333, 0.2511], ["H", 0.0, 0.3333, 0.2511], ["Y", 0.5237, 0.2762, 0.8208], ["O", 0.1357, 0.0379, 0.7821], ["O", 0.7886, 0.939, 0.9221], ["N", 0.158, 0.3548, 0.6236], ["Mg", 0.3239, 0.0904, 0.7614], ["Y", 0.1227, 0.4358, 0.7116], ["O", 0.1624, 0.3313, 0.963], ["O", 0.5006, 0.0102, 0.9642], ["Y", 0.8736, 0.9792, 0.8255], ["N", 0.492, 0.4865, 0.6225], ["N", 0.6432, 0.7642, 0.8528], ["O", 0.9982, 0.4572, 0.6748], ["Y", 0.7376, 0.048, 0.7048], ["N", 0.2386, 0.6557, 0.7327], ["Mg", 0.714, 0.9398, 0.8833], ["O", 0.3588, 0.1019, 0.9058], ["O", 0.5779, 0.9463, 0.7416], ["O", 0.0056, 0.8544, 0.6834], ["N", 0.8477, 0.692, 0.6228], ["Mg", 0.3396, 0.4784, 0.9421], ["O", 0.6222, 0.1756, 0.6892], ["O", 0.5197, 0.1114, 0.8562], ["O", 0.8536, 0.2693, 0.7323], ["O", 0.4409, 0.4225, 0.7985], ["Y", 0.1955, 0.5961, 0.8165], ["O", 0.2888, 0.8116, 0.8481], ["N", 0.5323, 0.279, 0.7411], ["Mg", 0.9758, 0.2982, 0.6465], ["N", 0.7856, 0.1003, 0.8519], ["Mg", 0.9075, 0.2965, 0.8167], ["Y", 0.0812, 0.3549, 0.8751], ["O", 1.0, 0.0135, 0.9653], ["O", 0.9382, 0.1334, 0.6758], ["N", 0.7715, 0.7809, 0.7945], ["Y", 0.0135, 0.1862, 0.7685], ["Y", 0.1425, 0.9264, 0.6448], ["Y", 0.4342, 0.6287, 0.8788], ["Mg", 0.7963, 0.3167, 0.9403], ["O", 0.285, 0.4844, 0.845], ["N", 0.9927, 0.4734, 0.8493], ["O", 0.8313, 0.1626, 0.6202], ["O", 0.1119, 0.736, 0.791], ["O", 0.3479, 0.6821, 0.6196], ["Y", 0.5594, 0.9733, 0.8274], ["Mg", 0.4253, 0.144, 0.7058], ["Mg", 0.4602, 0.8371, 0.6462], ["O", 0.2445, 0.9948, 0.7248], ["N", 0.8907, 0.9619, 0.7336], ["Mg", 0.3473, 0.0433, 0.9462], ["O", 0.8123, 0.6772, 0.9018], ["O", 0.6311, 0.4227, 0.8557], ["O", 0.5052, 0.8621, 0.9003], ["N", 0.6846, 0.3444, 0.6216], ["O", 0.254, 0.7867, 0.6647], ["O", 0.1406, 0.8131, 0.9005], ["Mg", 0.2611, 0.3143, 0.8232], ["Y", 0.6596, 0.5106, 0.9345], ["Y", 0.9581, 0.8122, 0.7708], ["Y", 0.6523, 0.1573, 0.7669], ["Y", 0.7494, 0.3972, 0.7153], ["N", 0.3187, 0.1445, 0.6669], ["Y", 0.5315, 0.1758, 0.6478], ["O", 0.8106, 0.1612, 0.9651], ["O", 0.0224, 0.5177, 0.619], ["Y", 0.1626, 0.0331, 0.8794], ["N", 0.1704, 0.8588, 0.9608], ["O", 0.9071, 0.2928, 0.9081], ["Y", 0.7549, 0.2911, 0.8709], ["N", 0.5063, 0.5122, 0.9644], ["N", 0.3515, 0.6764, 0.9595], ["Y", 0.2193, 0.9373, 0.8176], ["Mg", 0.4878, 0.3037, 0.8891], ["O", 0.4888, 0.9962, 0.62], ["Y", 0.5744, 0.8692, 0.9445], ["Mg", 0.5612, 0.6612, 0.8107], ["Y", 0.7889, 0.7239, 0.7118], ["O", 0.4467, 0.4655, 0.9047], ["O", 0.7863, 0.0672, 0.7873], ["Mg", 0.12, 0.6648, 0.8733], ["O", 0.6743, 0.8522, 0.6203], ["N", 0.5761, 0.6518, 0.7341], ["Mg", 0.4445, 0.6937, 0.7078], ["O", 0.6666, 0.3323, 0.9096], ["O", 0.7161, 0.5389, 0.6805], ["Y", 0.9713, 0.1589, 0.935], ["O", 0.5931, 0.8359, 0.6776], ["O", 0.1899, 0.2866, 0.7335], ["N", 0.8314, 0.6719, 0.9635], ["N", 0.0346, 0.0186, 0.6211], ["Y", 0.9593, 0.8333, 0.9345], ["O", 0.0064, 0.884, 0.8459], ["O", 0.302, 0.5177, 0.6805], ["Y", 0.6522, 0.6653, 0.6458], ["Mg", 0.3904, 0.8176, 0.7635], ["Y", 0.1607, 0.665, 0.938], ["Mg", 0.8626, 0.0133, 0.6382], ["Y", 0.3146, 0.3528, 0.6517], ["O", 0.295, 0.1651, 0.8422], ["Mg", 0.3947, 0.9538, 0.8846], ["O", 0.0529, 0.4247, 0.7834], ["O", 0.0532, 0.2149, 0.8161], ["Y", 0.0822, 0.0684, 0.7047], ["Y", 0.4451, 0.4353, 0.7508], ["Y", 0.1487, 0.7747, 0.7067], ["Y", 0.7879, 0.6647, 0.8577], ["Mg", 0.696, 0.8594, 0.7609], ["O", 0.2096, 0.5671, 0.8988], ["O", 0.7157, 0.274, 0.8078], ["N", 0.9184, 0.6335, 0.7344], ["O", 0.4343, 0.744, 0.7992], ["Mg", 0.191, 0.5799, 0.6473], ["N", 0.4302, 0.0332, 0.7914], ["O", 0.9838, 0.4866, 0.9629], ["Mg", 0.0482, 0.5805, 0.7609], ["O", 0.6647, 0.34, 0.9659], ["O", 0.096, 0.1704, 0.8967], ["Y", 0.8548, 0.519, 0.646]]}, "structure_after_r2scan": {"lattice_angstrom": [[9.228, 5.328, 0.0], [-9.228, 5.328, 0.0], [0.0, 0.0, 46.888]], "sites_fractional": [["Si", 0.0016, 0.5034, 0.5845], ["Si", 0.1641, 0.8294, 0.5757], ["Si", 0.012, 0.0055, 0.5865], ["Si", 0.1604, 0.3413, 0.5882], ["Si", 0.3419, 0.6681, 0.585], ["Si", 0.333, 0.1717, 0.5774], ["Si", 0.4919, 0.4901, 0.5869], ["Si", 0.6698, 0.8344, 0.5853], ["Si", 0.5021, 0.9997, 0.5854], ["Si", 0.6778, 0.3363, 0.5862], ["Si", 0.8311, 0.6681, 0.5875], ["Si", 0.8321, 0.1633, 0.5857], ["C", 0.1727, 0.6671, 0.5706], ["C", 0.3335, 0.0009, 0.5714], ["C", 0.1684, 0.1748, 0.5712], ["C", 0.3316, 0.4988, 0.5717], ["C", 0.5035, 0.8364, 0.5714], ["C", 0.5054, 0.3326, 0.5713], ["C", 0.6624, 0.6632, 0.5725], ["C", 0.8386, 0.9996, 0.5719], ["C", 0.6662, 0.1645, 0.5716], ["C", 0.8369, 0.5054, 0.5713], ["C", 0.9995, 0.8333, 0.5711], ["C", 0.9956, 0.3336, 0.5715], ["Si", 0.1672, 0.6654, 0.5299], ["Si", 0.3341, 0.0005, 0.5293], ["Si", 0.1664, 0.1694, 0.5306], ["Si", 0.3332, 0.4998, 0.5317], ["Si", 0.502, 0.834, 0.5312], ["Si", 0.5016, 0.3342, 0.5305], ["Si", 0.665, 0.6653, 0.532], ["Si", 0.8344, 0.9999, 0.5317], ["Si", 0.6675, 0.1661, 0.5315], ["Si", 0.8334, 0.5004, 0.5315], ["Si", 0.9982, 0.8324, 0.5303], ["Si", 0.9987, 0.3331, 0.5315], ["C", 0.1667, 0.5, 0.5174], ["C", 0.3333, 0.8333, 0.5174], ["C", 0.1667, 1.0, 0.5174], ["C", 0.3333, 0.3333, 0.5174], ["C", 0.5, 0.6667, 0.5174], ["C", 0.5, 0.1667, 0.5174], ["C", 0.6667, 0.5, 0.5174], ["C", 0.8333, 0.8333, 0.5174], ["C", 0.6667, 1.0, 0.5174], ["C", 0.8333, 0.3333, 0.5174], ["C", 0.0, 0.6667, 0.5174], ["C", 0.0, 0.1667, 0.5174], ["Si", 0.1667, 0.5, 0.4771], ["Si", 0.3333, 0.8333, 0.4771], ["Si", 0.1667, 1.0, 0.4771], ["Si", 0.3333, 0.3333, 0.4771], ["Si", 0.5, 0.6667, 0.4771], ["Si", 0.5, 0.1667, 0.4771], ["Si", 0.6667, 0.5, 0.4771], ["Si", 0.8333, 0.8333, 0.4771], ["Si", 0.6667, 1.0, 0.4771], ["Si", 0.8333, 0.3333, 0.4771], ["Si", 0.0, 0.6667, 0.4771], ["Si", 0.0, 0.1667, 0.4771], ["C", 0.1667, 0.6667, 0.4636], ["C", 0.3333, 0.0, 0.4636], ["C", 0.1667, 0.1667, 0.4636], ["C", 0.3333, 0.5, 0.4636], ["C", 0.5, 0.8333, 0.4636], ["C", 0.5, 0.3333, 0.4636], ["C", 0.6667, 0.6667, 0.4636], ["C", 0.8333, 0.0, 0.4636], ["C", 0.6667, 0.1667, 0.4636], ["C", 0.8333, 0.5, 0.4636], ["C", 0.0, 0.8333, 0.4636], ["C", 0.0, 0.3333, 0.4636], ["Si", 0.1667, 0.6667, 0.4233], ["Si", 0.3333, 0.0, 0.4233], ["Si", 0.1667, 0.1667, 0.4233], ["Si", 0.3333, 0.5, 0.4233], ["Si", 0.5, 0.8333, 0.4233], ["Si", 0.5, 0.3333, 0.4233], ["Si", 0.6667, 0.6667, 0.4233], ["Si", 0.8333, 0.0, 0.4233], ["Si", 0.6667, 0.1667, 0.4233], ["Si", 0.8333, 0.5, 0.4233], ["Si", 0.0, 0.8333, 0.4233], ["Si", 0.0, 0.3333, 0.4233], ["C", 1.0, 0.5, 0.4101], ["C", 0.1667, 0.8333, 0.4101], ["C", 0.0, 0.0, 0.4101], ["C", 0.1667, 0.3333, 0.4101], ["C", 0.3333, 0.6667, 0.4101], ["C", 0.3333, 0.1667, 0.4101], ["C", 0.5, 0.5, 0.4101], ["C", 0.6667, 0.8333, 0.4101], ["C", 0.5, 1.0, 0.4101], ["C", 0.6667, 0.3333, 0.4101], ["C", 0.8333, 0.6667, 0.4101], ["C", 0.8333, 0.1667, 0.4101], ["Si", 1.0, 0.5, 0.3697], ["Si", 0.1667, 0.8333, 0.3697], ["Si", 0.0, 0.0, 0.3697], ["Si", 0.1667, 0.3333, 0.3697], ["Si", 0.3333, 0.6667, 0.3697], ["Si", 0.3333, 0.1667, 0.3697], ["Si", 0.5, 0.5, 0.3697], ["Si", 0.6667, 0.8333, 0.3697], ["Si", 0.5, 1.0, 0.3697], ["Si", 0.6667, 0.3333, 0.3697], ["Si", 0.8333, 0.6667, 0.3697], ["Si", 0.8333, 0.1667, 0.3697], ["C", 0.1667, 0.6667, 0.3562], ["C", 0.3333, 0.0, 0.3562], ["C", 0.1667, 0.1667, 0.3562], ["C", 0.3333, 0.5, 0.3562], ["C", 0.5, 0.8333, 0.3562], ["C", 0.5, 0.3333, 0.3562], ["C", 0.6667, 0.6667, 0.3562], ["C", 0.8333, 0.0, 0.3562], ["C", 0.6667, 0.1667, 0.3562], ["C", 0.8333, 0.5, 0.3562], ["C", 0.0, 0.8333, 0.3562], ["C", 0.0, 0.3333, 0.3562], ["H", 0.1667, 0.6667, 0.3334], ["H", 0.3333, 0.0, 0.3334], ["H", 0.1667, 0.1667, 0.3334], ["H", 0.3333, 0.5, 0.3334], ["H", 0.5, 0.8333, 0.3334], ["H", 0.5, 0.3333, 0.3334], ["H", 0.6667, 0.6667, 0.3334], ["H", 0.8333, 0.0, 0.3334], ["H", 0.6667, 0.1667, 0.3334], ["H", 0.8333, 0.5, 0.3334], ["H", 0.0, 0.8333, 0.3334], ["H", 0.0, 0.3333, 0.3334], ["Si", 0.9932, 0.4956, 0.9979], ["Si", 0.1613, 0.8325, 0.9962], ["Si", 0.9999, 0.9957, 0.9998], ["Si", 0.1634, 0.3334, 0.9978], ["Si", 0.3341, 0.6624, 0.996], ["Si", 0.3341, 0.1704, 0.007], ["Si", 0.4918, 0.4921, 0.9988], ["Si", 0.6671, 0.8292, 0.0085], ["Si", 0.5005, 0.0051, 0.999], ["Si", 0.6667, 0.3346, 0.0003], ["Si", 0.8301, 0.665, 0.9987], ["Si", 0.8261, 0.1641, 0.9997], ["C", 0.1659, 0.6655, 0.0105], ["C", 0.3312, 0.9989, 0.0123], ["C", 0.1643, 0.167, 0.0129], ["C", 0.3287, 0.4978, 0.0128], ["C", 0.4994, 0.8344, 0.0118], ["C", 0.5013, 0.3334, 0.015], ["C", 0.6615, 0.6607, 0.0141], ["C", 0.8338, 0.9999, 0.0135], ["C", 0.6637, 0.1659, 0.0139], ["C", 0.8325, 0.5002, 0.0135], ["C", 0.9984, 0.8315, 0.0132], ["C", 0.9959, 0.3299, 0.0123], ["Si", 0.1655, 0.6653, 0.0518], ["Si", 0.333, 0.9998, 0.0537], ["Si", 0.1664, 0.1671, 0.054], ["Si", 0.3313, 0.4996, 0.0527], ["Si", 0.4993, 0.8331, 0.0538], ["Si", 0.5007, 0.3337, 0.0546], ["Si", 0.6656, 0.6648, 0.0543], ["Si", 0.834, 0.0003, 0.0544], ["Si", 0.6664, 0.1671, 0.0536], ["Si", 0.8343, 0.5004, 0.0532], ["Si", 1.0, 0.8321, 0.053], ["Si", 0.9995, 0.3338, 0.0528], ["C", 0.1667, 0.5, 0.067], ["C", 0.3333, 0.8333, 0.067], ["C", 0.1667, 1.0, 0.067], ["C", 0.3333, 0.3333, 0.067], ["C", 0.5, 0.6667, 0.067], ["C", 0.5, 0.1667, 0.067], ["C", 0.6667, 0.5, 0.067], ["C", 0.8333, 0.8333, 0.067], ["C", 0.6667, 1.0, 0.067], ["C", 0.8333, 0.3333, 0.067], ["C", 0.0, 0.6667, 0.067], ["C", 0.0, 0.1667, 0.067], ["Si", 0.1667, 0.5, 0.1074], ["Si", 0.3333, 0.8333, 0.1074], ["Si", 0.1667, 1.0, 0.1074], ["Si", 0.3333, 0.3333, 0.1074], ["Si", 0.5, 0.6667, 0.1074], ["Si", 0.5, 0.1667, 0.1074], ["Si", 0.6667, 0.5, 0.1074], ["Si", 0.8333, 0.8333, 0.1074], ["Si", 0.6667, 1.0, 0.1074], ["Si", 0.8333, 0.3333, 0.1074], ["Si", 0.0, 0.6667, 0.1074], ["Si", 0.0, 0.1667, 0.1074], ["C", 0.1667, 0.6667, 0.1208], ["C", 0.3333, 0.0, 0.1208], ["C", 0.1667, 0.1667, 0.1208], ["C", 0.3333, 0.5, 0.1208], ["C", 0.5, 0.8333, 0.1208], ["C", 0.5, 0.3333, 0.1208], ["C", 0.6667, 0.6667, 0.1208], ["C", 0.8333, 0.0, 0.1208], ["C", 0.6667, 0.1667, 0.1208], ["C", 0.8333, 0.5, 0.1208], ["C", 0.0, 0.8333, 0.1208], ["C", 0.0, 0.3333, 0.1208], ["Si", 0.1667, 0.6667, 0.1611], ["Si", 0.3333, 0.0, 0.1611], ["Si", 0.1667, 0.1667, 0.1611], ["Si", 0.3333, 0.5, 0.1611], ["Si", 0.5, 0.8333, 0.1611], ["Si", 0.5, 0.3333, 0.1611], ["Si", 0.6667, 0.6667, 0.1611], ["Si", 0.8333, 0.0, 0.1611], ["Si", 0.6667, 0.1667, 0.1611], ["Si", 0.8333, 0.5, 0.1611], ["Si", 0.0, 0.8333, 0.1611], ["Si", 0.0, 0.3333, 0.1611], ["C", 1.0, 0.5, 0.1744], ["C", 0.1667, 0.8333, 0.1744], ["C", 0.0, 0.0, 0.1744], ["C", 0.1667, 0.3333, 0.1744], ["C", 0.3333, 0.6667, 0.1744], ["C", 0.3333, 0.1667, 0.1744], ["C", 0.5, 0.5, 0.1744], ["C", 0.6667, 0.8333, 0.1744], ["C", 0.5, 1.0, 0.1744], ["C", 0.6667, 0.3333, 0.1744], ["C", 0.8333, 0.6667, 0.1744], ["C", 0.8333, 0.1667, 0.1744], ["Si", 1.0, 0.5, 0.2148], ["Si", 0.1667, 0.8333, 0.2148], ["Si", 0.0, 0.0, 0.2148], ["Si", 0.1667, 0.3333, 0.2148], ["Si", 0.3333, 0.6667, 0.2148], ["Si", 0.3333, 0.1667, 0.2148], ["Si", 0.5, 0.5, 0.2148], ["Si", 0.6667, 0.8333, 0.2148], ["Si", 0.5, 1.0, 0.2148], ["Si", 0.6667, 0.3333, 0.2148], ["Si", 0.8333, 0.6667, 0.2148], ["Si", 0.8333, 0.1667, 0.2148], ["C", 0.1667, 0.6667, 0.2282], ["C", 0.3333, 0.0, 0.2282], ["C", 0.1667, 0.1667, 0.2282], ["C", 0.3333, 0.5, 0.2282], ["C", 0.5, 0.8333, 0.2282], ["C", 0.5, 0.3333, 0.2282], ["C", 0.6667, 0.6667, 0.2282], ["C", 0.8333, 0.0, 0.2282], ["C", 0.6667, 0.1667, 0.2282], ["C", 0.8333, 0.5, 0.2282], ["C", 0.0, 0.8333, 0.2282], ["C", 0.0, 0.3333, 0.2282], ["H", 0.1667, 0.6667, 0.2511], ["H", 0.3333, 0.0, 0.2511], ["H", 0.1667, 0.1667, 0.2511], ["H", 0.3333, 0.5, 0.2511], ["H", 0.5, 0.8333, 0.2511], ["H", 0.5, 0.3333, 0.2511], ["H", 0.6667, 0.6667, 0.2511], ["H", 0.8333, 0.0, 0.2511], ["H", 0.6667, 0.1667, 0.2511], ["H", 0.8333, 0.5, 0.2511], ["H", 0.0, 0.8333, 0.2511], ["H", 0.0, 0.3333, 0.2511], ["Y", 0.5099, 0.2385, 0.8205], ["O", 0.1204, 0.9849, 0.7826], ["O", 0.7832, 0.9201, 0.9225], ["N", 0.1425, 0.3517, 0.6236], ["Mg", 0.3052, 0.0467, 0.7609], ["Y", 0.1122, 0.4022, 0.7103], ["O", 0.154, 0.3239, 0.9629], ["O", 0.4959, 0.0033, 0.9638], ["Y", 0.8667, 0.9441, 0.8239], ["N", 0.4729, 0.4546, 0.6225], ["N", 0.6327, 0.738, 0.8521], ["O", 0.9788, 0.4318, 0.676], ["Y", 0.7232, 0.0094, 0.7044], ["N", 0.2245, 0.6195, 0.7321], ["Mg", 0.7105, 0.9138, 0.8824], ["O", 0.354, 0.0813, 0.9035], ["O", 0.558, 0.9035, 0.7399], ["O", 0.9926, 0.82, 0.6822], ["N", 0.8363, 0.6858, 0.6234], ["Mg", 0.333, 0.4669, 0.9408], ["O", 0.6076, 0.14, 0.6871], ["O", 0.5089, 0.0724, 0.8543], ["O", 0.8358, 0.2249, 0.7325], ["O", 0.4267, 0.3829, 0.7976], ["Y", 0.1827, 0.5579, 0.8156], ["O", 0.2782, 0.7648, 0.8473], ["N", 0.517, 0.2378, 0.74], ["Mg", 0.9561, 0.2763, 0.6478], ["N", 0.7894, 0.0777, 0.852], ["Mg", 0.8918, 0.2589, 0.8172], ["Y", 0.068, 0.32, 0.8744], ["O", 0.0002, 0.0037, 0.9655], ["O", 0.9312, 0.109, 0.6757], ["N", 0.7589, 0.7407, 0.7943], ["Y", 0.9827, 0.1565, 0.7663], ["Y", 0.1378, 0.9062, 0.6459], ["Y", 0.4204, 0.6033, 0.8767], ["Mg", 0.7917, 0.3022, 0.9401], ["O", 0.2691, 0.4434, 0.8447], ["N", 0.9808, 0.4396, 0.8492], ["O", 0.8243, 0.1437, 0.6202], ["O", 0.0982, 0.6927, 0.7907], ["O", 0.3525, 0.676, 0.6194], ["Y", 0.5588, 0.9417, 0.8254], ["Mg", 0.4096, 0.1016, 0.7051], ["Mg", 0.4514, 0.8297, 0.647], ["O", 0.2265, 0.9537, 0.7241], ["N", 0.8698, 0.9234, 0.7323], ["Mg", 0.3406, 0.013, 0.9421], ["O", 0.8142, 0.6579, 0.9018], ["O", 0.6197, 0.3894, 0.855], ["O", 0.4985, 0.8405, 0.9002], ["N", 0.6966, 0.3395, 0.6215], ["O", 0.2396, 0.7624, 0.6634], ["O", 0.1536, 0.7925, 0.8996], ["Mg", 0.2445, 0.2748, 0.8212], ["Y", 0.6511, 0.4917, 0.9348], ["Y", 0.9427, 0.7681, 0.7704], ["Y", 0.6303, 0.1169, 0.7657], ["Y", 0.7375, 0.3593, 0.7141], ["N", 0.3037, 0.116, 0.6676], ["Y", 0.5291, 0.1804, 0.6476], ["O", 0.8055, 0.1473, 0.9652], ["O", 0.0264, 0.5316, 0.6186], ["Y", 0.1535, 0.0054, 0.8781], ["N", 0.1644, 0.8458, 0.9601], ["O", 0.8974, 0.2686, 0.9082], ["Y", 0.7441, 0.2599, 0.8706], ["N", 0.483, 0.466, 0.9643], ["N", 0.3559, 0.6692, 0.9596], ["Y", 0.206, 0.895, 0.8169], ["Mg", 0.4826, 0.2864, 0.8892], ["O", 0.4758, 0.992, 0.6204], ["Y", 0.5727, 0.8636, 0.943], ["Mg", 0.5485, 0.6221, 0.8095], ["Y", 0.7716, 0.6849, 0.7116], ["O", 0.448, 0.4527, 0.9039], ["O", 0.7581, 0.0179, 0.7872], ["Mg", 0.1104, 0.6302, 0.8729], ["O", 0.6699, 0.8391, 0.6205], ["N", 0.56, 0.61, 0.7335], ["Mg", 0.432, 0.6626, 0.7087], ["O", 0.66, 0.3131, 0.9097], ["O", 0.6956, 0.5026, 0.6794], ["Y", 0.9678, 0.1442, 0.9351], ["O", 0.5752, 0.8004, 0.6772], ["O", 0.1707, 0.2484, 0.7331], ["N", 0.8141, 0.6651, 0.9636], ["N", 0.0477, 0.0182, 0.6214], ["Y", 0.9495, 0.8183, 0.9344], ["O", 0.9945, 0.8468, 0.8465], ["O", 0.2875, 0.4835, 0.6792], ["Y", 0.6276, 0.6418, 0.6459], ["Mg", 0.3733, 0.7821, 0.7635], ["Y", 0.1607, 0.6498, 0.9373], ["Mg", 0.8629, 0.9947, 0.6375], ["Y", 0.2852, 0.3147, 0.6501], ["O", 0.2795, 0.1278, 0.8407], ["Mg", 0.3804, 0.9187, 0.8823], ["O", 0.0312, 0.3847, 0.7825], ["O", 0.0379, 0.1765, 0.8127], ["Y", 0.0682, 0.0338, 0.7054], ["Y", 0.4281, 0.3928, 0.7499], ["Y", 0.1303, 0.7337, 0.7059], ["Y", 0.7751, 0.6343, 0.8577], ["Mg", 0.6776, 0.8185, 0.7607], ["O", 0.2013, 0.535, 0.8998], ["O", 0.6981, 0.2292, 0.8071], ["N", 0.9028, 0.5934, 0.7333], ["O", 0.421, 0.7026, 0.798], ["Mg", 0.1896, 0.5561, 0.6452], ["N", 0.4136, 0.9877, 0.79], ["O", 0.981, 0.4818, 0.9629], ["Mg", 0.0353, 0.5427, 0.76], ["O", 0.6653, 0.3312, 0.9662], ["O", 0.0874, 0.1404, 0.8974], ["Y", 0.8562, 0.5187, 0.6467]]}, "definitions": "The barrier for holes is the channel's valence edge less the insulator's, and that for electrons is the insulator's conduction edge less the channel's. By our own rule, the glass's valence edge passes over one filled level for every 20 anions, which in oxides usually puts it 0.2 to 0.7 eV under the highest, and with nitrogen can put it further. Its conduction edge passes over up to as many empty levels that are spread over fewer than ten atoms.", "run_times": ["r²SCAN and HSE06 on the channel's crystal (8 atoms): 8 s on 16 vCPUs (Intel Xeon).", "melt, quench and vibrations of the glass with PET-MAD, 6 runs (113 atoms): 2,577 to 2,895 s each on 4 vCPUs (AMD EPYC).", "r²SCAN relaxation of the glass in the DFT code, 6 runs (113 atoms): 179 to 1,314 s each on 16 vCPUs (AMD EPYC, Intel Xeon).", "levels of the glass in the DFT code, once with HSE06 and twice with dielectric-dependent PBE0, 6 runs (113 atoms): 265 to 490 s each on 16 vCPUs (AMD EPYC).", "melt and quench of the insulator on the channel with PET-MAD, 10 runs (285 atoms): 1,412 to 2,298 s each on 16 vCPUs (AMD EPYC).", "r²SCAN relaxation of the stack in the DFT code, 10 runs (381 atoms): 290 to 778 s each on 16 vCPUs (AMD EPYC, Intel Xeon)."]}